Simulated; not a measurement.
{"formula": "Ca2RhGe2", "space_group": "C2/m", "property": "orbital make-up of the electronic states", "method": {"name": "r²SCAN, with Löwdin's projections of the states", "program": "our DFT code", "known_error": "In our tests on 61 crystals, our DFT code and VASP agreed within 0.05 eV on a centre and 1 point on a share nine times in ten, but another choice of orbitals often changes a share by 10 to 60% of itself, and typically moves a centre by 0.1 eV, or by 0.3 for an early metal's d and 0.7 for a metal's p."}, "notes": ["Our DFT code projects the states on free atoms' orbitals, made orthogonal by Löwdin's method, and our own script averages over energy, so counts and shares are approximate.", "A shell's centre is the mean energy of the middle 80% of its filled states, over all its element's atoms, and its marks are the means around their 10% and 90% points. Its count includes its share of the bonds, so a formally empty shell has one too.", "Energies are from the Fermi level, and states are counted down to −12 eV, or −17 for Ge 4s and Ge 4p. A shell may have gaps between its marks, so its centre is a mean and needn't be a level. Weight in a distant band can pull a mark far out, and the centre too.", "Densities of states are of both spins, and are converged to about 5%, except beside narrow peaks and in dips. Those at the Fermi level are averaged over about 0.1 eV, so beside a steep edge they take in its tail.", "The rest of the states lies in shells that aren't named, such as most elements' outer s, or in no orbital, as between the atoms. Most metals' empty p shells aren't projected on, so their neighbours' counts and shares take in part of that weight.", "The empty d shell of Ca is projected on for the shares, and not for the counts.", "The d shell of Ca is wide enough to take in part of the neighbours' states, so its weight at the Fermi level can be too high."], "values": {"filled_shells": {"Rh 4d": {"electrons_per_atom": 8.5, "centre_eV": -2.57, "lower_mark_eV": -4.2, "upper_mark_eV": -1.0}, "Ge 4s": {"electrons_per_atom": 1.6, "centre_eV": -8.51, "lower_mark_eV": -9.8, "upper_mark_eV": -4.4}, "Ge 4p": {"electrons_per_atom": 3.4, "centre_eV": -2.43, "lower_mark_eV": -4.7, "upper_mark_eV": -0.5}}, "states_at_the_fermi_level_per_eV_per_atom": 0.38, "mean_states_per_eV_per_atom_in_ranges_from_the_fermi_level": {"−1.5 to 0 eV": 0.6, "−0.3 to 0 eV": 0.53, "0 to 0.3 eV": 0.31, "0 to 1.5 eV": 0.4}, "shares_at_the_fermi_level_percent": {"Ge 4p": 38, "Ca 3d": 28, "Rh 4d": 24, "Ge 4s": 2, "the rest": 8}, "states_at_the_fermi_level_per_eV_per_atom_of_its_element": {"Ca 3d": 0.26, "Rh 4d": 0.45, "Ge 4s": 0.019, "Ge 4p": 0.36}}, "structure": {"cell": {"a": 10.952, "b": 4.334, "c": 10.397, "beta": 119.43}, "sites": [["Ca", "4i", 0.0035, 0, 0.1756], ["Ca", "4i", 0.1843, 0, 0.6078], ["Rh", "4i", 0.2739, 0, 0.1236], ["Ge", "4i", 0.3485, 0, 0.936], ["Ge", "4i", 0.4939, 0, 0.6218]], "relaxed_in": "r²SCAN", "starting_structure": "a calculated one, made by putting other elements into a structure from the Materials Project or the Crystallography Open Database and relaxing it with the learned potential PET-OMat"}, "ground_state": {"method": "r²SCAN", "program": "our DFT code", "energy_above_hull_meV_per_atom": 9, "magnetic_order": "none"}, "notes_on_the_results": {"notes": ["Within 1.5 eV of the Fermi level the density of states, per eV and atom and averaged over about 0.1 eV, is highest (0.86) at −1.00 eV. Within 1.5 eV of the Fermi level it is lowest (0.30) at +0.15 eV."]}, "run_times": {"this_property": ["Our DFT code, r²SCAN single point with density of states, 2 runs (10 atoms, 9×9×9 k-mesh, 17×17×17 k-mesh for the density of states): 1.9 to 2.2 min each on 16 vCPUs (AMD EPYC).", "Of these, the runs added for the analysis of the shells (methods run: r²SCAN) used 35 vCPU-minutes.", "Of these, the runs added for the analysis of the Fermi level (methods run: r²SCAN) used 31 vCPU-minutes.", "A calculation may also rest on runs that weren't added for it."]}}